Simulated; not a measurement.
{"formula": "Mn2Zn6Al", "space_group": "Fmmm", "property": "magnetic ground state among collinear orders", "method": {"name": "r²SCAN", "program": "dft", "known_error": "On metals of V to Ni other than oxides and halides in our tests, it told rightly whether a magnet has a net moment or is an antiferromagnet in 82 of 96, made strong magnets' net moments 14% too large on average, and gave moments to 13 of 22 that have no magnetic order. Its competing phases and elements may have used any of our builds. Put on one zero, their energies agreed within 0.13 meV per atom in nine of ten, but about one magnetic run in fifty ended in another state."}, "notes": ["The moments are spins alone, and a site's is that within a sphere whose radius is about 0.4 of its atom's shortest bond.", "A label such as Zn1 counts that element's sites, in the structure's order.", "Plain r²SCAN's moments in the antiferromagnetic metals that we tested were about right where the measured ones are large, but 1 to 2 μB too high where those are about 2 μB or less. Plain r²SCAN also gives moments, small or large, to many metals that have no magnetic order."], "caution": "Some of these results are doubtful; see the notes after them.", "values": {"magnetic_order": "antiferromagnetic", "kind_of_order_is_decided_in_this_method": true, "net_moment_μB_per_formula_unit": 0.0, "site_moments_μB": {"Mn": [3.48, -3.48], "Zn1": [0.04, -0.04], "Zn2": [0.05, -0.05], "Al": [0.08, -0.08]}, "list_of_orders": [{"order": "the ground state's order (spins opposed in none of the Mn–Mn pairs at 2.78 Å, none at 3.72 Å, all at 6.03 Å, none at 6.05 Å and half at 6.07 Å)", "energy_meV_per_magnetic_atom": -10.1}, {"order": "parallel spins", "energy_meV_per_magnetic_atom": 0}, {"order": "spins opposed in none of the Mn–Mn pairs at 2.78 Å, all at 3.72 Å, none at 6.03 Å, all at 6.05 Å and none at 6.07 Å", "energy_meV_per_magnetic_atom": 46}, {"order": "spins opposed in all of the Mn–Mn pairs at 2.78 Å, all at 3.72 Å, none at 6.03 Å, none at 6.05 Å and all at 6.07 Å", "energy_meV_per_magnetic_atom": 56}]}, "structure": {"cell": {"a": 3.823, "b": 11.531, "c": 11.425}, "sites": [["Mn", "8h", 0, 0.3378, 0], ["Zn", "8i", 0, 0, 0.33], ["Zn", "16m", 0, 0.1684, 0.1662], ["Al", "4a", 0, 0, 0]], "relaxed_in": "r²SCAN", "starting_structure": "a calculated one from the Alexandria database"}, "ground_state": {"method": "r²SCAN", "program": "dft", "energy_above_hull_meV_per_atom": 28}, "notes_on_the_results": {"notes": ["By their coarse meshes of k-points, the list's energies can be several meV off.", "Spins are parallel out to 5.35 Å, and opposed in all of the Mn–Mn pairs at 6.02 Å and in 1/4 at 6.07 Å. The spins form alternating (001) layers, 5.7 Å apart.", "This is the lowest state found from ten collinear starts. The list's distances and energies, per Mn, are from rougher runs with fewer k-points, on the structure relaxed from parallel spins. With the two compared states relaxed and with the full k-points, this state lies 11.1 meV per Mn below parallel spins. The list leaves out further states, from +70 up."]}}